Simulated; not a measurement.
{"formula": "BaPd3Sn2", "space_group": "P6mm", "property": "band gap", "method": {"name": "HSE06, without phonons or spin–orbit coupling", "program": "dft", "known_error": "In our tests HSE06 closed several narrow gaps, of up to 0.3 eV, and an optical one of 0.75 eV. A zero can also be false where the real crystal has a lower symmetry."}, "values": {"band_gap_eV": 0.0, "band_gap_with_spin_orbit_eV": null}, "structure": {"cell": {"a": 6.104, "c": 4.199}, "sites": [["Ba", "1a", 0, 0, 0], ["Pd", "3c", 0.5, 0, 0.3061], ["Sn", "2b", "1/3", "2/3", 0.7945]], "relaxed_in": "r²SCAN", "starting_structure": "a calculated one, made by putting other elements into a structure from the Materials Project or the Crystallography Open Database and relaxing it with the learned potential PET-OMat"}, "ground_state": {"method": "r²SCAN", "program": "dft", "energy_above_hull_meV_per_atom": 42, "band_gap_eV": 0.0, "band_gap_with_spin_orbit_eV": 0.0, "magnetic_order": "none"}, "notes_on_the_results": {"notes": ["HSE06 with spin–orbit coupling wasn't run, since so plain a metal would have no gap with it either."]}, "run_times": {"this_property": ["HSE06 single point with band energies (6 atoms, 175 k-points, bands at 8 k-points): 94 s on 16 vCPUs (AMD EPYC)."]}}